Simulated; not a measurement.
{"formula": "ZnIn2O4", "space_group": "Fd-3m", "property": "Seebeck coefficient against doping and temperature", "of": {"carriers": "electrons"}, "method": {"name": "Boltzmann equation at a constant relaxation time, on r²SCAN's bands with spin–orbit coupling", "program": "The DFT code and BoltzTraP2 26.3.1", "known_error": "In our only tests with gaps over 1 eV in r²SCAN, on three oxides and TiCoSb, whose gaps reach 2.2 eV, it fell short of all 14 measured coefficients, typically by a third."}, "notes": ["BoltzTraP2 interpolated the bands from 85 k-points that symmetry leaves distinct, and misses further points near the edges by about 3 meV.", "Each mass is that of one parabolic band with as many electrons and the same conductivity or Seebeck coefficient.", "While one sign of carrier conducts, the coefficient depends on how the relaxation time changes with energy, and not on its length. The second set of values has scattering in proportion to the density of states, which in doped crystals missed measurements by more, nearly always falling short, and sometimes had the wrong sign.", "The highest power factor is sought among the dopings of 10¹⁷ to 10²¹ per cm³ that give the coefficient the carriers' own sign, and leave the Fermi level within 0.5 eV of the gap.", "Doping only moves the Fermi level in the static crystal's bands, which is crude at 10²¹ per cm³. Phonon drag and polarons are left out, and whether the crystal can be so doped or so heated isn't calculated.", "The remaining notes are on the crystal's structure and ground state.", "The gap of an oxide of Zn, Cd, In or tetravalent Sn in r²SCAN is often half the real one."], "caution": "Some of these results are doubtful; see the notes after them.", "structure": {"origin_choice": 2, "cell": {"a": 8.925}, "sites": [["Zn", "8a", 0.125, 0.125, 0.125], ["In", "16d", 0.5, 0.5, 0.5], ["O", "32e", 0.256, 0.256, 0.256]], "relaxed_in": "r²SCAN", "starting_structure": "a calculated one from the Materials Project"}, "values": {"net_doping_per_cm3": [1e+18, 1e+19, 1e+20, 1e+21], "seebeck_coefficient_microvolt_per_K": {"300 K": [-298, -124, -33, null], "600 K": [-388, -200, -64, null], "900 K": [-443, -250, -93, null]}, "seebeck_coefficient_with_scattering_by_density_of_states_microvolt_per_K": {"300 K": [-250, -88, -17, null], "600 K": [-337, -154, -35, null], "900 K": [-389, -199, -54, null]}, "conductivity_over_relaxation_time_1e18_per_ohm_m_s": {"300 K": [0.13, 1.2, 11, null], "600 K": [0.12, 1.2, 10, null], "900 K": [0.12, 1.1, 10, null]}, "fermi_level_above_the_conduction_band_bottom_eV": {"300 K": [-0.02, 0.07, 0.33, null], "600 K": [-0.1, 0.04, 0.32, null], "900 K": [-0.2, -0.01, 0.31, null]}, "conductivity_mass_in_electron_masses": {"300 K": [0.22, 0.23, 0.27, null], "600 K": [0.23, 0.24, 0.27, null], "900 K": [0.24, 0.25, 0.27, null]}, "seebeck_mass_in_electron_masses": {"300 K": [0.22, 0.22, 0.24, null], "600 K": [0.22, 0.22, 0.24, null], "900 K": [0.23, 0.23, 0.24, null]}, "highest_power_factor_over_relaxation_time_1e10_W_per_m_K2_s": {"300 K": 1.9, "600 K": 5.3, "900 K": 9.5}, "doping_at_that_power_factor_per_cm3": {"300 K": 8e+18, "600 K": 3e+19, "900 K": 5e+19}, "seebeck_coefficient_at_that_power_factor_microvolt_per_K": {"300 K": -136, "600 K": -135, "900 K": -135}, "gap_of_these_bands_eV": 1.92}, "ground_state": {"method": "r²SCAN", "program": "dft", "energy_above_hull_meV_per_atom": 33, "magnetic_order": "none"}, "notes_on_the_results": {"notes": ["The bands have a gap of 1.92 eV, against a gap of 1.92 eV without spin–orbit coupling.", "Within 0.3 eV of their bottom, the conduction bands have minima at Γ (one valley).", "A null Seebeck coefficient at one doping is where the Fermi level would lie over 0.5 eV beyond the gap, which wasn't calculated.", "The remaining notes are on the crystal's structure and ground state.", "Learned potentials relaxed some other structures of this formula and put them higher, and DFT didn't calculate them, so one may still be lower."]}, "run_times": {"this_property": ["r²SCAN+SOC single point with band energies, 2 runs (14 atoms, 4×4×4 k-mesh): 12 s (bands at 16 k-points) and 24 s (bands at 77 k-points) on 4 vCPUs.", "r²SCAN+SOC single point with band energies (14 atoms, 4×4×4 k-mesh, bands at 28 k-points): 7 s on 16 vCPUs (AMD EPYC).", "BoltzTraP2, band interpolation and Boltzmann transport (14 atoms, 12 bands, 85 irreducible k-points): 8 s on 4 vCPUs (Intel Xeon).", "BoltzTraP2, band interpolation and search for valleys (14 atoms, 12 bands, 85 irreducible k-points): 5 s on 4 vCPUs (Intel Xeon).", "Together these used 5.1 vCPU-minutes."]}}